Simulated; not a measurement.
{"formula": "SrBi2Nb2O9", "space_group": "Cmc2_1", "property": "an insulator's quasiparticle gap, with spin–orbit coupling", "method": {"name": "G₀W₀ with spin–orbit coupling, starting from the crystal as relaxed in r²SCAN", "program": "dft", "run_in": "G₀W₀ with spin–orbit coupling", "as_run": ["G₀W₀ from r²SCAN, by the DFT code, on the structure that r²SCAN relaxed in the DFT code, with the screening's full dependence on frequency and without phonons. Each band edge is then moved as spin–orbit coupling moves it in r²SCAN."], "by_quantity": ["band gap, least direct gap: G₀W₀ from r²SCAN, plus r²SCAN's shift by spin–orbit coupling"], "in_general": "One step of many-body perturbation theory corrects the band edges, usually r²SCAN's. With elements beyond Ni, each then moves as spin–orbit coupling moves it in r²SCAN. Excitons and phonons are left out. On 23 heavy-atom crystals it missed measured gaps by 0.2 eV on average and 0.9 at worst, mostly too wide. Beyond those, CsF's was 0.8 too narrow. Copper's filled d levels make gaps about 1 eV too narrow, probably partly because our basis is incomplete. The DFT code calculates the quasiparticle levels, and r²SCAN's with and without the coupling. Our own scripts extrapolate the first in plane waves and k-points, interpolate them onto the crystal's denser bands, and add the coupling's effect.", "caveats": ["No parameter was fitted to measurement, but r²SCAN is G₀W₀'s usual start here because it came nearest to measured gaps in tests, which may have included this crystal."]}, "notes": ["G₀W₀ from r²SCAN, by the DFT code, on the structure that r²SCAN relaxed in the DFT code, with the screening's full dependence on frequency and without phonons. Each band edge is then moved as spin–orbit coupling moves it in r²SCAN."], "caution": "Some of these results are doubtful; see the notes after them.", "structure": {"cell": {"a": 24.981, "b": 5.573, "c": 5.591}, "sites": [["Sr", "4a", 0, 0.25, 0], ["Bi", "8b", 0.1998, 0.2188, 0.078], ["Nb", "8b", 0.0835, 0.2504, 0.4966], ["O", "4a", 0, 0.297, 0.4636], ["O", "8b", 0.0675, 0.0188, 0.7378], ["O", "8b", 0.0847, 0.4754, 0.1987], ["O", "8b", 0.1567, 0.1833, 0.4613], ["O", "8b", 0.2501, 0.479, 0.2829]], "relaxed_in": "r²SCAN", "starting_structure": "a calculated one from the Materials Project"}, "values": {"band_gap_by_G₀W₀_plus_r²SCAN's_shift_by_spin–orbit_coupling_in_eV": 3.99, "least_direct_gap_by_G₀W₀_plus_r²SCAN's_shift_by_spin–orbit_coupling_in_eV": 4.01, "excess_of_the_least_direct_gap_over_the_band_gap_by_G₀W₀_plus_r²SCAN's_shift_by_spin–orbit_coupling_in_eV": 0.02}, "notes_on_the_results": {"notes": ["Band gap in G₀W₀, with spin–orbit coupling: 3.99 eV, indirect, from the zone-boundary point k = (1, 0, 0) to Γ. At their nearest, the two edges' k-points lie 0.25 Å⁻¹ apart. The least direct gap is 4.01 eV, at the zone-boundary point k = (1, 0, 0). Other k-points, in another valley or along a flat band, lie so near an edge in energy that whether the gap is direct is too close to tell. Taken at face value, the valence band is 0.02 eV lower at the zone-boundary point k = (0.5, 0.5, 0.5) than at the zone-boundary point k = (1, 0, 0), and the conduction band is 0.02 eV higher at the zone-boundary point k = (1, 0, 0) than at Γ. Here k is in the reciprocal axes of the conventional cell. Without the coupling the band gap is 3.97 eV. The steps and the error that follow are of that gap.", "In r²SCAN, G₀W₀'s two edge states lie 2.82 eV apart. With bare exact exchange in place of r²SCAN's exchange and correlation they would lie 12.1 eV apart, so screening takes back 8.1 eV. The quasiparticles' weights Z are 0.76 at the top and 0.79 at the bottom.", "Convergence: 20 k-points, with the screening and the empty bands cut off at 100 eV, give an unconverged 3.78 eV. Extrapolating the mesh, from 9 and 20 points, changes that by 0.00 eV. Extrapolating the basis, by runs with harder PAW files and cutoffs of up to 260 eV on a coarser mesh, and by a remainder that is fitted to higher cutoffs in small cells, changes it by +0.20 eV. An edge lies between the mesh's points, where the correction is interpolated. The numerical error is about ±0.07 eV, mostly from the basis."], "on_the_method": {"caveats": ["An edge lies between the mesh's points, where the correction is interpolated. The numerical error is about ±0.07 eV, mostly from the basis."], "uncertainty_of_the_calculation": {"band gap": "0.07 eV"}}}, "run_times": {"this_calculation": ["G₀W₀@r²SCAN quasiparticle energies with their ground state, 3 runs (28 atoms): from 30 s (9 k-points, 1,004 bands, 100 eV screening cutoff) to 2.2 min (20 k-points, 1,004 bands, 100 eV screening cutoff) on 16 vCPUs (AMD EPYC), summing to 3.5 min.", "G₀W₀@r²SCAN quasiparticle energies with their ground state, 2 runs (28 atoms, 4 k-points): 27 s (1,004 bands, 100 eV screening cutoff) and 54 s (1,087 bands, 105 eV screening cutoff) on 4 vCPUs (AMD EPYC).", "G₀W₀@r²SCAN quasiparticle energies with their ground state (28 atoms, 4 k-points, 3,840 bands, 260 eV screening cutoff): 3.0 min on 60 vCPUs (AMD EPYC).", "r²SCAN single point with band energies, 2 runs (28 atoms, 36 k-points): 16 s (bands at 1 k-point) and 17 s (bands at 3 k-points) on 4 vCPUs (AMD EPYC).", "r²SCAN+SOC single point with band energies (28 atoms, 36 k-points, with a search for the band edges over many further k-points): 57 s on 16 vCPUs (Intel Xeon).", "Together these used 4.3 vCPU-hours."]}}